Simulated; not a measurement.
{"formula": "RhTa3S6", "space_group": "P6_322", "property": "optical response and colour of a metal", "method": {"name": "r²SCAN", "program": "dft", "known_error": "In our tests on 21 metals, its reflectance near 633 nm missed the measured one by 4 percentage points in the median, but by 19 to 28 in copper, TiN and AuAl₂, and in an earlier test by 38 in VN."}, "notes": ["The spectrum is that of independent particles, without local fields or spin–orbit coupling. The free electrons' damping isn't calculated, but taken as 0.1 eV. The transitions between bands are smeared by 0.1 eV, and their lifetimes, which would smooth peaks and dips, are left out.", "A reflectance is a flat surface's at normal incidence, and the colour is that of its mirror reflection in daylight. They and ε are means over polarisations. The film is free-standing and has that mean ε, and the sunlight is AM1.5G. The sphere is far smaller than the wavelength, and a value for a range is a mean over photon energy. The dip is the lowest clear local minimum from 390 to 750 nm, and its place is only rough.", "The lowest plasmon is taken as the first energy at which ε₁ rises through zero with an ε₂ under 2, or under 5 if that zero is sharp. The strongest peak of energy loss can lie far higher. Over 8 eV ε₁ often grazes zero, so the plasmon can be many eV wide, and another zero could have counted. Its energy hasn't been tested against measurement."], "structure": {"cell": {"a": 5.756, "c": 12.072}, "sites": [["Rh", "2c", "1/3", "2/3", 0.25], ["Ta", "2a", 0, 0, 0], ["Ta", "4f", "1/3", "2/3", 0.5038], ["S", "12i", 0.0014, 0.3323, 0.8702]], "relaxed_in": "r²SCAN", "starting_structure": "a calculated one from the Materials Project"}, "values": {"unscreened_plasma_energy_of_free_electrons_eV": 1.49, "least_unscreened_plasma_energy_over_polarisations_eV": 1.43, "polarisation_of_plasmon_and_onset": "along c", "lowest_plasmon_eV": 22.26, "interband_onset_eV": null, "reflectance_percent": {"450 nm": 34, "550 nm": 30, "633 nm": 30, "650 nm": 32}, "permittivity_at_633_nm": {"ε1": 4.6, "ε2": 7.4}, "dip_in_reflectance": {"wavelength_nm": 580, "reflectance_percent": 27}, "interband_ε2": {"0.5 eV": 24, "0.75 eV": 11, "1 eV": 22, "1.25 eV": 15, "1.5 eV": 14, "2 eV": 6.9, "3 eV": 11, "5 eV": 7.3}, "colour_CIELAB": {"L*": 62, "a*": 0, "b*": -6, "C*": 6}, "sunlight_absorbed_by_an_opaque_piece_percent": 61, "daylight_through_a_10_nm_film_percent": 50, "width_of_hyperbolic_range_eV": 0.0, "absorption_of_a_small_sphere_in_water_um2_per_um3": {"400 to 700 nm": 11, "700 to 1350 nm": 7.2}, "mean_interband_ε2_from_800_to_2500_nm": 16}, "ground_state": {"method": "r²SCAN", "program": "dft", "energy_above_hull_meV_per_atom": 0, "magnetic_order": "none"}, "notes_on_the_results": {"notes": ["The free electrons' plasma energy is 1.49 eV (1.4 across c and 1.6 along c). The plasmon is given for light polarised along c, where the crystal conducts best. That polarisation's ε₁ first rises through zero at 0.71 eV, but with an ε₂ of 13 that is too damped to count as a plasmon. The lowest zero that is sharp, or has little loss, is the plasmon at 22.26 eV.", "Up to 8 eV, the mean ε₂ of the transitions between bands has local peaks of 23 at 1.0 eV, 11 at 3.0 eV and 10 at 5.9 eV. For light polarised along c, the ε₂ of the transitions between bands is already over 1 at 0.3 eV, the lowest energy that is looked at, so no onset is given. A clear window, in which it stays under 1 just above the plasmon, is looked for only where the plasmon lies under 5 eV.", "At 633 nm, by axis, ε is 5.2 + 8.8i across c and 3.3 + 4.6i along c. Depending on the polarisation, it reflects 34% across c and 22% along c, a contrast of 12 points.", "Between 0.5 and 5 eV, a small sphere of it in water absorbs with its most prominent peak at 1.85 eV, where its cross-section for each volume is 14 μm² per μm³ and ε is 2.4 + 6.3i for the polarisation that absorbs most. By 5 eV that cross-section has risen further, to 34. The sphere's plasmon needs ε₁ near −3.5 and a small ε₂.", "From 0.31 eV to 0.71 eV, ε₁ is negative for one polarisation and positive for another, and that is the widest of several such stretches. But to count as hyperbolic it has to be larger in size than ε₂ in both, and no such range is 0.05 eV wide. Within that stretch it comes nearest at 0.61 eV, where ε is 7.8 + 12i across c and −10 + 17i along c."]}, "run_times": {"this_property": ["r²SCAN single point with independent-particle optics (20 atoms, 256 k-points, 235 bands, k·p interpolation between the k-points): 3.7 min on 4 vCPUs (AMD EPYC)."]}}